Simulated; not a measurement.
{"formula": "NiRhNbO6", "space_group": "P4_2nm", "property": "effective masses", "method": {"name": "r²SCAN+U without spin–orbit coupling or phonons, as the bare bands' conductivity masses, averaged over each edge's carriers at 300 K", "program": "The DFT code and BoltzTraP2 26.3.1"}, "notes": ["A carrier's mass is the harmonic mean over directions.", "The distance to the next band is the least at one k-point, among the states within 0.1 eV of the edge.", "The moments are held in their order, which a real crystal may have lost at 300 K. Another order, even of nearly the same energy, can halve or double a heavy mass.", "Values are capped at 50 mₑ. A heavier mass is only rough, and the interpolation's noise can make it far too light.", "These masses can depend strongly on the U, and with the same U two codes differed by a quarter in one of our tests. Real carriers in such a crystal may hop as small polarons, which are left out.", "The remaining notes are on the crystal's structure and ground state.", "r²SCAN+U can choose the wrong magnetic order, or give one to a crystal that really has none."], "caution": "Some of these results are doubtful; see the notes after them.", "structure": {"cell": {"a": 4.615, "c": 9.117}, "sites": [["Ni", "2a", 0, 0, 0], ["Rh", "2a", 0, 0, 0.3346], ["Nb", "2a", 0, 0, 0.6653], ["O", "4c", 0.1947, 0.1947, 0.5015], ["O", "4c", 0.1969, 0.1969, 0.1721], ["O", "4c", 0.2075, 0.2075, 0.8285]], "relaxed_in": "r²SCAN+U (U = 2.4 eV on Ni)", "starting_structure": "a calculated one from the Alexandria database"}, "values": {"electron_mass_mₑ": 3.7, "electron_masses_by_direction_mₑ": {"in the ab plane": 2.5, "along c": "over 50"}, "electron_density_of_states_mass_mₑ": 9.2, "effective_density_of_conduction_states_at_300_K_per_cm3": 7e+20, "distance_to_the_next_conduction_band_of_its_spin_eV": 0.0, "hole_mass_mₑ": 3.7, "hole_masses_by_direction_mₑ": {"in the ab plane": 6.7, "along c": 2.0}, "hole_density_of_states_mass_mₑ": 8.1, "effective_density_of_valence_states_at_300_K_per_cm3": 5.8e+20, "distance_to_the_next_valence_band_of_its_spin_eV": 0.05}, "ground_state": {"method": "r²SCAN+U", "program": "dft", "energy_above_hull_meV_per_atom": 89, "magnetic_order": "antiferromagnetic"}, "notes_on_the_results": {"notes": ["Electrons: 2.45 mₑ in the ab plane and over 460 along c, with a harmonic mean of 3.67. Their density-of-states mass, with all bands and valleys, is 9.24 mₑ. Two bands of one spin meet at the edge.", "HSE06 puts a band edge in another valley, so the masses may differ from these.", "The gap of these bands, 0.31 eV, is well under HSE06's, 1.15, but HSE06 can overstate the gaps of such compounds, so either may be the nearer.", "The real crystal may be a metal, without these band edges.", "The magnetic cell is twice as large as the crystal's primitive cell. That folds the bands, so the next band can be the same one, brought from another wavevector.", "The remaining notes are on the crystal's structure and ground state.", "The crystal has moments on Rh, which has no U, and in our tests on such compounds the gap in r²SCAN+U was typically a third of HSE06's.", "The ground state leaves out spin–orbit coupling, which is strong on Rh, and can change or remove the moments, and with them the order and any gap."], "on_the_method": {"known_error": "We have no test on magnets or on bands as narrow as its electrons' and holes', whose masses depend strongly on the functional and the U, and whose real carriers often hop as small polarons."}}, "run_times": {"this_property": ["r²SCAN+U single point with band energies, 9 runs (36 atoms, 100 k-points, spin-polarised): from 27 s (bands at 1 k-point) to 4.1 min (bands at 253 k-points) on 16 vCPUs (AMD EPYC), summing to 19 min.", "BoltzTraP2, band interpolation and Boltzmann transport (36 atoms, 20 bands, 375 irreducible k-points): 14 s on 4 vCPUs (AMD EPYC).", "Together these used 5.1 vCPU-hours."]}}